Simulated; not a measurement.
{"formula": "CsAgO", "space_group": "I4/mmm", "property": "point defect", "of": {"defect": "Cs vacancy"}, "method": {"name": "r²SCAN+rVV10 supercell at one k-point, searched from several starting structures in PBEsol, corrected for its size, and set against HSE06's band edges", "program": "VASP 6.6.1, with our DFT code for the band edges and the permittivity, and pydefect 0.10.1 for the correction", "known_error": "This sort of defect wasn't checked systematically, but donors' levels deeper than 0.1 eV were 0.4 eV from measured ones on average, and anion vacancies' 0.6 eV, and localised holes were up to 0.8 eV too deep; formation energies were 0.5 eV off for Schottky and Frenkel pairs, nearly all in halides, and a like calculation of neutral oxygen vacancies was 0.8 eV off."}, "notes": ["Charges from +1 to −1 were calculated, in a supercell of 48 atoms whose images lie 11.8 Å apart. There, at one mean-value k-point, away from Γ, VASP relaxed eight defect structures with PBEsol, and then, with r²SCAN+rVV10, the best at each charge that the defect held. A relaxation stops, often at its first step in the second functional, once it is predicted to gain under 4 meV more in the first or 8 meV in the second, and that gain is counted. One that runs out of steps may have up to 50 meV left. The size correction (after Kumagai and Oba) uses a static permittivity of 6.4 to 7.0 by axis.", "O₂ is taken as no richer than at 1000 K and 1 bar, and all else is at 0 K.", "The remaining notes are on the crystal's structure and ground state.", "A measured crystal that otherwise matches it is reported with a distortion to a lower symmetry, which the calculated one lacks.", "r²SCAN+rVV10 puts Cu's and Ag's filled d levels too high, so such a compound's gap is typically 0.8 to 1.5 eV too narrow, and can close."], "caution": "Some of these results are doubtful; see the notes after them.", "values": {"host_band_gap_eV": 2.75, "stable_charges": [0, -1], "further_charges_may_be_stable": true, "transition_levels": [{"charges": "0/-1", "above_valence_band_eV": 0.63, "below_conduction_band_eV": 2.11, "kind": "hole localised at the defect"}], "formation_energy_with_fermi_level_at_valence_band_top_eV": {"0": 2.2, "-1": 2.83}, "formation_energy_with_fermi_level_in_mid_gap_eV": 1.46, "growth_for_these_energies": {"favours_the_defect": "most", "chemical_potentials_from_elements_at_0_K_eV": {"Cs": -1.55}, "in_equilibrium_with": ["elemental Ag", "O₂ gas at 1000 K and 1 bar"]}, "opposite_growth": {"chemical_potentials_from_elements_at_0_K_eV": {"Cs": -1.27}, "in_equilibrium_with": ["elemental Ag", "solid Cs₃AgO₂ (structure by analogy)"], "adds_to_formation_energy_eV": 0.28}, "unpaired_electrons": {"0": 1, "-1": 0}}, "structure": {"cell": {"a": 10.131, "c": 6.129}, "sites": [["Cs", "8i", 0.3036, 0, 0], ["Ag", "8h", 0.3572, 0.3572, 0], ["O", "8j", 0.2144, 0.5, 0]], "relaxed_in": "r²SCAN+rVV10", "starting_structure": "a measured one from the Crystallography Open Database"}, "ground_state": {"method": "r²SCAN+rVV10", "program": "our DFT code", "energy_above_hull_meV_per_atom": 0, "magnetic_order": "none"}, "notes_on_the_results": {"notes": ["Aligned by the mean electrostatic potential, HSE06's valence-band top lies 0.71 eV below r²SCAN+rVV10's, and its conduction-band bottom 0.26 eV above r²SCAN+rVV10's, whose gap is 1.77 eV with the supercell's settings. Unless it is said below, a deep level stays put while those edges move, so its depth changes by that edge's shift.", "At the level (0/−1) the hole is localised on and around one O (one with 2 Ag and 3 Cs neighbours). Its energy is taken from the orbital that it empties, in the distorted cell with that orbital filled, since r²SCAN would spread it out, and moves with the valence-band top from r²SCAN to HSE06. In our tests holes that spread this far over their neighbours came out 0.2 to 0.3 eV too deep in a cell of the usual size. It isn't known whether the defect can turn positive, since no starting structure put a second hole into the first one's distortion.", "At a charge of −1, its 4 nearest O (at first 2.95 to 3.07 Å away) move about 0.2 Å outwards. At a charge of 0 the defect has the localised hole. 28% of its orbital is on one O, with 25% in all on two Ag and 31% in all on three more O, up to 5.7 Å away. The first O's 2 bonds to Ag, of 2.03 Å, shorten by 0.03 Å, and its 3 bonds to Cs, of 2.91 Å, lengthen by between 0.07 and 0.10 Å.", "The following capture's numbers are only for information, and aren't settled, since the carrier is loosely trapped, and in GaN such a one's emission came out 0.8 eV too low. At a charge of 0 the defect can capture an electron from the conduction-band bottom, which frees 2.11 eV. The atoms then move, by 2.2 amu^½ Å in mass-weighted distance, and give 0.31 eV to phonons, so the emission peaks at 1.80 eV. Of that relaxation, 0.19 eV is the correction for the cell's size, mostly for the ions' polarisation beyond it. The motion and its forces are only those within the cell. By the forces that set off that motion, the phonons' mean energy is 51 meV, and so the Huang–Rhys factor is 6.2. That makes the band 0.30 eV wide at half its height in the cold, and 0.34 eV at 300 K. The two states' parabolas cross 2.6 eV up, which is the classical barrier to capture without light. Any error in HSE06's gap passes into these energies.", "Whether the perfect crystal traps a hole as deeply isn't known.", "With the Fermi level at the valence-band top, the formation energy is 3.57 eV at a charge of +1. By these runs that charge is never stable, and in a larger cell the defect may not keep it.", "HSE06 often makes so wide a gap too narrow, by a few tenths of an eV or, in the widest, by over 2 eV, so levels may lie further from one edge or both than is given, and one just inside the true gap may be missed. The edges' error also passes into the formation energies of charged states, and of those with a shallow or localised carrier.", "The remaining notes are on the crystal's structure and ground state.", "The crystal's relaxation began in space group I4/m with 12 atoms in the primitive cell, and ended within 0.03 Å of the higher symmetry of space group I4/mmm.", "Learned potentials relaxed some other structures of this formula and put them higher, and DFT didn't calculate them, so one may still be lower."]}, "run_times": {"this_property": ["Our DFT code, r²SCAN single point, 2 runs (12 atoms): 8 s (32 k-points) and 17 s (160 k-points) on 4 vCPUs (AMD EPYC).", "Our DFT code, r²SCAN single point with band energies, 2 runs (12 atoms, 32 k-points): 7 s (bands at 3 k-points) and 16 s (bands at 34 k-points) on 4 vCPUs (AMD EPYC).", "Our DFT code, HSE06 single point (12 atoms, 45 k-points): 41 s on 16 vCPUs (AMD EPYC).", "Our DFT code, r²SCAN single point with band energies (12 atoms, 81 k-points, bands at 4 k-points): 13 s on 4 vCPUs (AMD EPYC).", "Our DFT code, r²SCAN DFPT Γ-point phonons, permittivity and Born charges with their ground state (12 atoms, 45 k-points, further k-points of its own for the field's response): 34 s on 16 vCPUs (AMD EPYC).", "pydefect, finite-size charge corrections, 15 runs: 2 s each on 4 vCPUs (Intel Xeon), summing to 30 s.", "Its runs, timed or not, include those on the perfect crystal, and any on an element, but not those behind its hull of competing phases."]}}